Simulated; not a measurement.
{"formula": "BaAgTaSe4", "space_group": "P2_1/m", "property": "spin–orbit splittings at the band edges", "method": {"name": "r²SCAN with spin–orbit coupling", "program": "dft", "known_error": "In our tests on 11 semiconductors with no atom heavier than tellurium, r²SCAN's split-off energies were typically 5% under the measured ones (in Carrier and Wei, arXiv:cond-mat/0403409), while its gaps are usually too narrow, and its spin splittings have had only one test against measurement (Sakano et al., arXiv:1205.3005)."}, "notes": ["The bands, and so the gap, were made self-consistent with spin–orbit coupling, with no atom moved.", "The crystal has an inversion, which with time reversal keeps every level twofold, so no band's spins are split.", "Coordinates of k are in the reciprocal axes of the conventional cell.", "The remaining notes are on the crystal's structure and ground state.", "r²SCAN+rVV10 puts Cu's and Ag's filled d levels too high, so such a compound's gap is typically 0.6 to 1.1 eV too narrow, and can close."], "values": {"r²SCAN_gap_without_the_coupling_eV": 1.93, "r²SCAN_gap_with_the_coupling_eV": 1.88, "valence_top_at": "zone-boundary point k = (0.5, 0, 0)", "conduction_bottom_at": "near k = (0.29, 0, −0.31)", "valence_spin_splitting_meV": 0, "valence_spin_splitting_coefficient_α_eV_Å": 0, "conduction_spin_splitting_meV": 0, "conduction_spin_splitting_coefficient_α_eV_Å": 0}, "structure": {"cell": {"a": 6.285, "b": 7.486, "c": 8.833, "beta": 104.79}, "sites": [["Ag", "2e", 0.2003, 0.25, 0.3588], ["Ba", "2e", 0.2637, 0.25, 0.921], ["Ta", "2e", 0.6982, 0.25, 0.3106], ["Se", "2e", 0.8561, 0.25, 0.087], ["Se", "2e", 0.9583, 0.25, 0.5595], ["Se", "4f", 0.4589, -0.0043, 0.2731]], "relaxed_in": "r²SCAN+rVV10", "starting_structure": "a calculated one from the Alexandria database"}, "ground_state": {"method": "r²SCAN+rVV10", "program": "dft", "energy_above_hull_meV_per_atom": 59, "magnetic_order": "none"}, "notes_on_the_results": {"notes": ["Without the coupling, the valence edge at the zone-boundary point k = (0.5, 0, 0) has three levels within 195 meV. With it, the second pair of levels there lies 28 meV lower than the first, and the third 222 meV lower. The closest fit to one threefold level has a split-off energy of 83 meV. That doesn't count as a value, since the fit misses one of the levels by 24 meV.", "Without the coupling, the conduction edge isn't a threefold level that lies clear of the other bands, so it gets no split-off energy."]}, "run_times": {"this_property": ["r²SCAN single point, 2 runs (14 atoms): 10 s (24 k-points) and 25 s (90 k-points) on 4 vCPUs (AMD EPYC).", "r²SCAN single point with band energies, 2 runs (14 atoms, 24 k-points): 17 s (bands at 86 k-points) and 25 s (bands at 68 k-points) on 16 vCPUs (AMD EPYC).", "r²SCAN single point with band energies, 2 runs (14 atoms, 24 k-points): 18 s (bands at 10 k-points) and 24 s (bands at 27 k-points) on 4 vCPUs (AMD EPYC).", "r²SCAN+SOC single point with band energies (14 atoms, 24 k-points, with a search for the band edges over many further k-points): 25 s on 16 vCPUs (AMD EPYC).", "Together these used 23 vCPU-minutes."]}}